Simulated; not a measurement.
{"formula": "Na2MnGeO4", "space_group": "Pc", "property": "altermagnetism and spin splitting", "method": {"name": "r²SCAN+U (U = 1.7 eV on Mn)", "program": "dft", "known_error": "Its classing of a given order agreed with a second analysis for all 137 antiferromagnets in our tests, so it is as sure as the calculated order and structure."}, "notes": ["In the calculated order, spins are opposed in half of the Mn–Mn pairs at 4.93 Å and in all at 5.41 Å. The real crystal's pattern can be another.", "The remaining notes are on the crystal's structure and ground state.", "In our tests on oxides of divalent Mn or Ni, the gap in r²SCAN with a U was mostly too narrow, by up to 1.8 eV.", "r²SCAN+U can choose the wrong magnetic order, or give one to a crystal that really has none."], "values": {"is_altermagnet": false, "largest_spin_moment_within_a_sphere_μB": 4.04, "best_other_order_less_best_altermagnet_meV_per_magnetic_atom": -0.8}, "structure": {"cell": {"a": 5.41, "b": 5.768, "c": 8.92, "beta": 127.16}, "sites": [["Na", "2a", 0, 0.1676, 0], ["Na", "2a", 0.2529, 0.3226, 0.7555], ["Mn", "2a", 0.7383, 0.32, 0.2478], ["Ge", "2a", 0.4872, 0.1813, 0.5021], ["O", "2a", 0.1435, 0.1995, 0.4823], ["O", "2a", 0.4131, 0.3004, 0.2967], ["O", "2a", 0.5941, 0.1125, 0.0217], ["O", "2a", 0.7799, 0.336, 0.7054]], "relaxed_in": "r²SCAN+U (U = 1.7 eV on Mn)", "starting_structure": "a calculated one from the Open Quantum Materials Database"}, "ground_state": {"method": "r²SCAN+U", "program": "dft", "energy_above_hull_meV_per_atom": 0, "magnetic_order": "antiferromagnetic"}, "notes_on_the_results": {"notes": ["It isn't an altermagnet, since a translation takes one spin's atoms to the other's, which makes the two spins' bands the same at every k-point. Of the orders that were searched, the best altermagnet lies 0.8 meV per Mn higher. That compares the best order of each sort on the structure and k-points of the search's rougher runs, and so leaves out what each gains by relaxing."]}}